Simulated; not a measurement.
{"formula": "Ba3CaSi2", "space_group": "Ibam", "property": "point defect", "of": {"defect": "interstitial Si"}, "method": {"name": "r²SCAN supercell at one k-point, searched from several starting structures in PBEsol, corrected for its size, and set against HSE06's band edges", "program": "VASP 6.6.1, with our DFT code for the band edges and the permittivity, and pydefect 0.10.1 for the correction"}, "notes": ["Charges from +4 to −2 were calculated, in a supercell of 48 atoms whose images lie 10.6 Å apart. There, at one mean-value k-point, away from Γ, VASP relaxed 25 defect structures with PBEsol, and then, with r²SCAN, the best at each charge that the defect held. A relaxation stops, often at its first step in the second functional, once it is predicted to gain under 4 meV more in the first or 8 meV in the second, and that gain is counted. One that runs out of steps may have up to 50 meV left. The size correction (after Kumagai and Oba) uses a static permittivity of 21 to 63 by axis, from our DFT code's perturbation theory with r²SCAN. That functional gives this crystal a direct gap of only 0.15 eV, so the permittivity is a rough one, from a coarse k-mesh that avoids the points of high symmetry."], "caution": "Some of these results are doubtful; see the notes after them.", "structure": {"cell": {"a": 7.693, "b": 16.066, "c": 7.276}, "sites": [["Ba", "4a", 0, 0, 0.25], ["Ba", "8j", 0.204, 0.313, 0], ["Ca", "4b", 0.5, 0, 0.25], ["Si", "8j", 0.2225, 0.6131, 0]], "relaxed_in": "r²SCAN", "starting_structure": "a calculated one from the Alexandria database"}, "values": {"host_band_gap_eV": 0.34, "stable_charges": [1, -1], "further_charges_may_be_stable": true, "transition_levels": [{"charges": "+1/-1", "above_valence_band_eV": 0.24, "below_conduction_band_eV": 0.1}], "formation_energy_with_fermi_level_at_valence_band_top_eV": {"+2": 1.12, "+1": 1.11, "0": 1.38, "-1": 1.59, "-2": 2.03}, "formation_energy_with_fermi_level_in_mid_gap_eV": 1.28, "growth_for_these_energies": {"favours_the_defect": "most", "chemical_potentials_from_elements_at_0_K_eV": {"Si": -0.81}, "in_equilibrium_with": ["the phases into which the crystal would decompose, in its place", "solid Ba₂Si from the Materials Project", "solid Ba₃Si₂ (structure by analogy)"]}, "opposite_growth": {"chemical_potentials_from_elements_at_0_K_eV": {"Si": -1.34}, "in_equilibrium_with": ["the phases into which the crystal would decompose, in its place", "elemental Ba", "solid Ba₂Si from the Materials Project"], "adds_to_formation_energy_eV": 0.54}, "unpaired_electrons": {"+1": 1, "-1": 1}}, "ground_state": {"method": "r²SCAN", "program": "our DFT code", "energy_above_hull_meV_per_atom": 44, "magnetic_order": "none"}, "notes_on_the_results": {"notes": ["Aligned by the mean electrostatic potential, HSE06's valence-band top lies 0.18 eV below r²SCAN's, and its conduction-band bottom 0.03 eV above r²SCAN's, whose gap is 0.13 eV with the supercell's settings. Unless it is said below, a deep level stays put while those edges move, so its depth changes by that edge's shift.", "The level (+1/−1) takes more than one electron at once, but there the charge 0 lies 0.03 eV higher, so near that a negative U isn't shown.", "At a charge of +1, with one unpaired electron and 52% of the atoms' spin on one Si and two Ba, it has 2 Si at 2.40 Å. At a charge of −1, with one unpaired electron and 39% of the atoms' spin on two Si, it has 1 Si at 2.29 Å.", "These energies put the crystal 44 meV per atom above its competing phases of other formulas, so it is taken as level with them, which narrows the chemical potentials' range or fixes them. From its element at 0 K, whatever else that would form, it costs 0.81 eV less.", "Not every starting structure settled in the search for a distortion that traps an electron at a charge of +2, so a lower state at a charge of +1 may have been missed.", "The level (+1/−1) lies so near the conduction-band bottom that the charge −1 may not be stable. Each charge's spin was chosen at a k-point that splits degenerate levels, and in PBEsol unless another came close there, so a higher one may be the true one. Only its likeliest places were calculated, so a lower one may have been missed. Only the nearest neighbours are listed, so longer bonds may be left out.", "The remaining notes are on the crystal's structure and ground state.", "In r²SCAN, a gap as narrow as this crystal's is often half the real one, or less."], "on_the_method": {"known_error": "This sort of defect wasn't checked systematically, but donors' levels deeper than 0.1 eV were 0.4 eV from measured ones on average, and anion vacancies' 0.6 eV; formation energies were 0.5 eV off for Schottky and Frenkel pairs, nearly all in halides, and a like calculation of neutral oxygen vacancies was 0.8 eV off."}}, "run_times": {"this_property": ["Our DFT code, r²SCAN single point, 2 runs (12 atoms): 5 s (24 k-points) and 9 s (96 k-points) on 4 vCPUs (AMD EPYC).", "Our DFT code, HSE06 single point with band energies, 3 runs (12 atoms, 32 k-points): from 2.4 min to 3.3 min (both of those: bands at 4 k-points) on 16 vCPUs, summing to 8.3 min.", "Our DFT code, r²SCAN single point with band energies (12 atoms, 48 k-points, bands at 4 k-points): 17 s on 4 vCPUs (Intel Xeon).", "Our DFT code, r²SCAN DFPT permittivity and Born charges with their ground state (12 atoms, 16 k-points): 2.3 min on 16 vCPUs (AMD EPYC).", "Our DFT code, r²SCAN DFPT Γ-point phonons with their ground state (12 atoms, 16 k-points): 9.3 min on 16 vCPUs (Intel Xeon).", "pydefect, finite-size charge corrections, 23 runs: 2 to 3 s each on 4 vCPUs (AMD EPYC), summing to 49 s.", "Its runs, timed or not, include those on the perfect crystal, and any on an element, but not those behind its hull of competing phases."]}}